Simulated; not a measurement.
{"film": "amorphous As₂Se₃", "guest": "Cd", "charge": "0", "method": "Plane-wave PAW DFT in our DFT code, at Γ, in fixed periodic cells with one added atom of the guest. Many starts were proposed by a learned potential, and r²SCAN found every structure here, with a cutoff of 330 eV, coarse grids and a held total spin. Energies are single points at those structures, with a free spin and the program's search for lower electronic states, in r²SCAN, r²SCAN+rVV10 and PBEsol at 570 eV, and in HSE06 and DD-PBE0 at 510 eV. (The cutoffs are smooth, and the program's warnings quote their upper ends, 10% higher.) Another method may prefer another site, spin or path than r²SCAN's. DD-PBE0 is PBE0 with 1/ε∞ of exact exchange, here 0.13. A full shell with a wide gap was tested for a magnetic state only in r²SCAN. There is no spin–orbit coupling, and no thermal or zero-point term. A cell's highest filled and lowest empty Kohn–Sham levels are given where they lie at the guest, shifted for its images, which can put them outside the gap.", "cells": "The film is modelled by 6 periodic cells, with no surface, which were chosen from 10 for a low energy and a wide gap. First a learned NEP potential quenched them from the melt at a median rate of about 0.5 K/ps under 0.3 GPa, and the learned PET-MAD-S 1.6 annealed those. r²SCAN, in an earlier build of our DFT code, then aged each by keeping whichever of over 100 local disturbances lowered it, and r²SCAN+rVV10 relaxed it to zero stress. This record uses 2 of them.", "check_against_measurements": "This film and charge haven't been checked. In the method's main check, which it missed, singly charged ions' barriers in SiO₂ and As₂Se₃ were about a quarter too low. Six looser comparisons were from 56% too low to 31% too high, and four disputed or doubtful measurements were missed by factors of 2 to 9.", "known_errors": "Cells' barriers scatter by a median 21% of their mean. A missed chain leaves a barrier too high, and a missed site too low. Searched twice as hard from another seed, 11 barriers under 2.8 eV moved by a mean of 7% (37% at worst). Higher ones are usually too high: 11 moved by a mean of 12% (39% at worst), mostly downwards. The RPA, at r²SCAN's structures, differed from 113 full shells' barriers by a mean of 4%, and VASP's r²SCAN from 14 barriers by 1%. In cells four times as large, 9 barriers at charge +1 moved by a mean of 1.4%, and 3 other saddles weren't found again. Real films have rarer and deeper traps, and other defects, than a few small cells do.", "film_alone": {"atoms_in_a_cell": {"As": 42, "Se": 63}, "density_g_per_cm3": 4.47, "r²SCAN_permittivity_at_Γ_as_a_median_of_three_cells": {"static": 10.57, "optical": 7.47}, "gap_at_Γ_eV": {"r²SCAN": 1.52, "r²SCAN+rVV10": 1.5, "PBEsol": 1.23, "HSE06": 2.0, "DD-PBE0": 2.0}, "flaws_summed_over_these_cells": {"As with 4 bonds": 1, "Se with 3 bonds": 2, "Se with 1 bonds": 1}}, "definitions": "A cell's barrier is the highest top on the lowest chain of hops found that takes the guest from its lowest site to a site at least 10 Å away, and counts from the lowest site. The search, in r²SCAN, pulled the guest from the low sites in many directions, ran elastic bands between some of them, converged the saddles that mattered, and relaxed to both sides of each. The other methods were run only at the first site and r²SCAN's one or two highest tops, so they can miss their own highest. It's that atom's own barrier, with no field and no other defect. The charge is the whole cell's, and the barrier has no correction for its images. The film's strain energy is that of its atoms as they stand, with the guest taken away, over the untouched film. Its lasting change compares the last site with the first, each emptied and relaxed. Two of the film's atoms count as bonded up to 0.33 Å over their covalent radii's sum, unless both are Si, Ge, B or P and they share two or more N, O or C neighbours. A bond is listed as broken or made only if their distance also changes by over 0.5 Å, and a metal's contacts with metals, Si or Ge aren't listed.", "this_charge's_mean_energy_over_the_stablest_at_mid-gap_eV": {"r²SCAN": 0.0, "HSE06": 0.0}, "mean_barrier_eV": {"r²SCAN": 1.29, "r²SCAN+rVV10": 1.27, "PBEsol": 1.0, "HSE06": 1.38, "DD-PBE0": 1.26}, "methods_spread_percent_of_r²SCAN's": 29, "methods_agree_on_the_cells'_order": true, "rates": {"about": "log₁₀ of the rate a second of such a move, from each method's mean barrier, with an assumed prefactor of 10¹³ a second, no field, and the film and the charge unchanged. An error of 0.2 eV is 1.5 powers of ten at 400 °C.", "100 °C": {"r²SCAN": -4.4, "r²SCAN+rVV10": -4.2, "PBEsol": -0.5, "HSE06": -5.6, "DD-PBE0": -4.0, "r²SCAN's_slowest_and_fastest_cells": [-5.9, -3.0]}, "400 °C": {"r²SCAN": 3.3, "r²SCAN+rVV10": 3.5, "PBEsol": 5.5, "HSE06": 2.7, "DD-PBE0": 3.6, "r²SCAN's_slowest_and_fastest_cells": [2.5, 4.1]}}, "by_cell": {"cell 1": {"search": "160 pulls and 7 bands met 116 sites and 18 converged saddles, in 8,874 force calls, of which the last 4,102 gained little or nothing.", "barrier_eV": {"r²SCAN": 1.4, "r²SCAN+rVV10": 1.37, "PBEsol": 1.2, "HSE06": 1.64, "DD-PBE0": 1.43}, "r²SCAN": {"lowest_site": {"film's_bonds_changed": {"broken": {"As–Se": 3}, "made": {"As–As": 1}}, "neighbours_Å": "Se 2.60, Se 2.61, Se 2.80, Se 2.91", "guest's_Bader_charge_e": 0.78, "cell's_moment_μB": 0, "film's_strain_energy_eV": 1.91, "atoms_within_3.6_Å_of_the_guest_xyz": "Se 0.11 -0.01 2.59; Se -1.83 -0.61 -1.75; Se 2.60 -0.71 -0.77; Se -0.34 2.82 -0.63; As 1.39 2.79 1.11; Se 0.48 -3.31 -1.30"}, "highest_top": {"distance_from_the_lowest_site_Å": 7.1, "film's_bonds_changed_since_then": {"broken": {"As–Se": 1}, "made": {"As–Se": 2}}, "neighbours_Å": "Se 2.67, As 2.68, Se 2.92, Se 2.99", "guest's_Bader_charge_e": 0.79, "cell's_moment_μB": 0, "film's_strain_energy_eV": 2.4, "atoms_within_3.6_Å_of_the_guest_xyz": "Se 1.00 -2.47 0.17; As -0.55 2.59 0.45; Se -2.16 -0.06 -1.97; Se 2.05 0.38 -2.14; As -2.13 -0.99 2.22; Se 2.23 0.70 2.29"}, "hops": [{"top_eV": 1.07, "neighbours_at_the_top_Å": "Se 2.68, Se 2.72, Se 2.87, Se 2.89, Se 3.15", "next_site_eV": 0.86, "neighbours_there_Å": "Se 2.63, Se 2.67, Se 2.74, Se 2.79", "guest_moves_Å": 4.7, "film's_largest_move_Å": 1.1, "lesser_sites_passed": 2}, {"top_eV": 1.12, "neighbours_at_the_top_Å": "Se 2.64, Se 2.69, Se 2.81", "next_site_eV": 0.87, "neighbours_there_Å": "Se 2.59, Se 2.70, Se 2.74, Se 2.80, As 3.23", "guest_moves_Å": 2.5, "film's_largest_move_Å": 0.9, "lesser_sites_passed": 1}, {"top_eV": 1.1, "neighbours_at_the_top_Å": "Se 2.50, Se 2.62, Se 2.85, Se 3.00", "next_site_eV": 0.94, "neighbours_there_Å": "Se 2.59, Se 2.71, Se 2.71, Se 2.74", "guest_moves_Å": 2.3, "film's_largest_move_Å": 1.5, "lesser_sites_passed": 2}, {"top_eV": 1.32, "neighbours_at_the_top_Å": "Se 2.57, Se 2.73, Se 2.81, Se 2.94, As 3.13", "next_site_eV": 1.15, "neighbours_there_Å": "Se 2.61, Se 2.69, As 2.79, Se 2.79", "guest_moves_Å": 2.1, "film's_largest_move_Å": 1.6, "lesser_sites_passed": 2}, {"top_eV": 1.4, "neighbours_at_the_top_Å": "Se 2.67, As 2.68, Se 2.92, Se 2.99", "next_site_eV": 0.89, "neighbours_there_Å": "Se 2.71, Se 2.74, Se 2.77, Se 2.94, Se 3.14, Se 3.21", "guest_moves_Å": 3.8, "film's_largest_move_Å": 2.0, "lesser_sites_passed": 2}, {"top_eV": 1.09, "neighbours_at_the_top_Å": "Se 2.57, Se 2.65, Se 2.80, As 3.16, Se 3.17", "next_site_eV": 1.05, "neighbours_there_Å": "Se 2.56, Se 2.62, Se 2.79, Se 2.93", "guest_moves_Å": 2.0, "film's_largest_move_Å": 0.7}], "film's_bonds_changed_at_the_end": {"broken": {"As–Se": 2}, "made": {"As–Se": 1}}, "lasting_change_in_the_film_eV": 0.0}}, "cell 2": {"search": "9 paths that a learned potential proposed, 341 pulls (97 of them drawing together atoms of the film that had lost a bond) and 6 bands met 202 sites and 55 converged saddles, in 19,733 force calls, of which the last 4,418 gained little or nothing.", "barrier_eV": {"r²SCAN": 1.18, "r²SCAN+rVV10": 1.17, "PBEsol": 0.8, "HSE06": 1.11, "DD-PBE0": 1.08}, "r²SCAN": {"lowest_site": {"film's_bonds_changed": {"broken": {"As–Se": 14, "Se–Se": 1}, "made": {"As–Se": 14}}, "neighbours_Å": "Se 2.58, Se 2.60, Se 2.75, Se 3.11", "guest's_Bader_charge_e": 0.79, "cell's_moment_μB": 0, "film's_strain_energy_eV": 1.89, "atoms_within_3.6_Å_of_the_guest_xyz": "Se 1.12 1.18 -1.99; Se -1.50 -1.87 1.01; Se 2.15 -0.06 1.71; Se -1.97 2.40 0.04; As -0.56 -1.34 3.11; As 3.28 0.72 -1.06"}, "highest_top": {"distance_from_the_lowest_site_Å": 4.5, "film's_bonds_changed_since_then": {"broken": {"As–Se": 4}, "made": {"As–Se": 4}}, "neighbours_Å": "Se 2.55, Se 2.63, Se 2.79, Se 2.88", "guest's_Bader_charge_e": 0.81, "cell's_moment_μB": 0, "film's_strain_energy_eV": 1.94, "atoms_within_3.6_Å_of_the_guest_xyz": "Se 1.39 -1.15 1.80; Se -0.50 2.51 -0.61; Se -2.17 -1.75 0.17; Se 1.22 0.31 -2.59; As -0.31 -3.25 -0.50; As -1.11 0.65 -3.25; As 3.19 0.42 1.56; Se -2.13 0.30 2.88"}, "hops": [{"top_eV": 0.93, "top_is": "the highest point of a pull or a band, as no saddle converged", "neighbours_at_the_top_Å": "Se 2.62, Se 2.71, Se 2.75, Se 3.00", "next_site_eV": 0.03, "neighbours_there_Å": "Se 2.61, Se 2.62, Se 2.76", "guest_moves_Å": 1.6, "film's_largest_move_Å": 0.9, "lesser_sites_passed": 1}, {"top_eV": 1.18, "neighbours_at_the_top_Å": "Se 2.55, Se 2.63, Se 2.79, Se 2.88", "next_site_eV": 0.35, "neighbours_there_Å": "Se 2.58, Se 2.63, Se 2.79, Se 3.06, Se 3.20", "guest_moves_Å": 6.1, "film's_largest_move_Å": 2.6, "lesser_sites_passed": 9}, {"top_eV": 0.84, "neighbours_at_the_top_Å": "Se 2.54, Se 2.56, Se 2.64", "next_site_eV": 0.45, "neighbours_there_Å": "Se 2.58, Se 2.64, As 2.87, Se 2.90, Se 2.96, Se 2.96", "guest_moves_Å": 2.7, "film's_largest_move_Å": 2.6, "lesser_sites_passed": 3}, {"top_eV": 0.89, "neighbours_at_the_top_Å": "Se 2.62, As 2.67, Se 2.68, Se 2.83", "next_site_eV": 0.34, "neighbours_there_Å": "Se 2.56, Se 2.57, Se 2.63", "guest_moves_Å": 4.2, "film's_largest_move_Å": 1.6, "lesser_sites_passed": 3}, {"top_eV": 0.69, "neighbours_at_the_top_Å": "Se 2.59, Se 2.76, Se 2.90, Se 3.03, Se 3.07", "next_site_eV": 0.3, "neighbours_there_Å": "Se 2.58, Se 2.58, Se 2.64", "guest_moves_Å": 0.2, "film's_largest_move_Å": 0.8, "lesser_sites_passed": 1}, {"top_eV": 0.64, "neighbours_at_the_top_Å": "Se 2.58, Se 2.63, Se 2.81, Se 2.97", "next_site_eV": 0.63, "neighbours_there_Å": "Se 2.60, Se 2.65, Se 2.79, Se 2.80", "guest_moves_Å": 1.8, "film's_largest_move_Å": 0.7}], "film's_bonds_changed_at_the_end": {"broken": {"As–Se": 9}, "made": {"As–Se": 9}}, "lasting_change_in_the_film_eV": 0.08}}}, "doubts": ["Some of these results are doubtful; see the notes after them."], "notes_on_the_results": {"doubts": ["At the lowest site in cell 1, the guest binds to or undoes a flaw of the cell's own (As with 4 bonds, Se with 3 bonds), which may hold some of the charge, and may be rarer in a real film.", "At the lowest site in cell 2, the guest binds to or undoes a flaw of the cell's own (Se with 1 bonds, Se with 3 bonds), which may hold some of the charge, and may be rarer in a real film."]}, "run_times": ["further relaxations at one charge, in r²SCAN at the searches' cutoff, in our DFT code, 2 runs (106 atoms): 111 to 128 s each on one H100.", "a stretch of the search for hops, in r²SCAN at the searches' cutoff, in our DFT code, 3 runs (106 atoms): 616 to 1,198 s each on one H100.", "bands that could complete a lower chain, in r²SCAN at the searches' cutoff, in our DFT code (106 atoms): 42 s on one H100.", "single points in r²SCAN, with the search for lower states, in our DFT code, 7 runs (105 to 106 atoms): 475 to 2,528 s each on 8 vCPUs (AMD EPYC 9755).", "single points in r²SCAN, then r²SCAN+rVV10, then PBEsol, with the search for lower states, in our DFT code, 5 runs (106 atoms): 494 to 672 s each on 8 vCPUs (AMD EPYC 9755).", "single points in HSE06, then DD-PBE0, with the search for lower states, in our DFT code, 5 runs (106 atoms): 53 to 61 s each on one H100.", "relaxations of the film with the guest taken out, in r²SCAN at the searches' cutoff, in our DFT code, 2 runs (105 atoms): 816 to 942 s each on 4 vCPUs (AMD EPYC 9755).", "searches for saddles and their ends with a learned potential, and not DFT, 2 runs (106 atoms): 239 to 310 s each on one shared H100.", "saddles from proposed paths, in r²SCAN at the searches' cutoff, in our DFT code (106 atoms): 220 s on one H100."]}